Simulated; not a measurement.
{"formula": "Y2MgHf", "space_group": "P4/mmm", "property": "orbital make-up of the electronic states", "method": {"name": "r²SCAN, with Löwdin's projections of the states", "program": "our DFT code", "known_error": "In our tests on 61 crystals, our DFT code and VASP agreed within 0.05 eV on a centre and 1 point on a share nine times in ten, but another choice of orbitals often changes a share by 10 to 60% of itself, and typically moves a centre by 0.1 eV, or by 0.3 for an early metal's d and 0.7 for a metal's p."}, "notes": ["Our DFT code projects the states on free atoms' orbitals, made orthogonal by Löwdin's method, and our own script averages over energy, so counts and shares are approximate.", "A shell's centre is the mean energy of the middle 80% of its filled states, over all its element's atoms, and its marks are the means around their 10% and 90% points. Its count includes its share of the bonds, so a formally empty shell has one too.", "Energies are from the Fermi level, and states are counted down to −17 eV. A shell may have gaps between its marks, so its centre is a mean and needn't be a level. Weight in a distant band can pull a mark far out, and the centre too.", "Densities of states are of both spins, and are converged to about 5%, except beside narrow peaks and in dips. Those at the Fermi level are averaged over about 0.1 eV, so beside a steep edge they take in its tail.", "The rest of the states lies in shells that aren't named, such as most elements' outer s, or in no orbital, as between the atoms. Most metals' empty p shells aren't projected on, so their neighbours' counts and shares take in part of that weight.", "The d shell of Y is wide enough to take in part of the neighbours' states, so its weight in the filled states and at the Fermi level can be too high.", "These states are calculated without spin–orbit coupling, which would split Hf 5d."], "caution": "The crystal's structure or ground state is in some doubt; see the notes after the results.", "structure": {"cell": {"a": 3.434, "c": 9.31}, "sites": [["Y", "2g", 0, 0, 0.2566], ["Mg", "1c", 0.5, 0.5, 0], ["Hf", "1d", 0.5, 0.5, 0.5]], "relaxed_in": "r²SCAN", "starting_structure": "a calculated one from the Alexandria database"}, "values": {"filled_shells": {"Y 4d": {"electrons_per_atom": 2.3, "centre_eV": -1.21, "lower_mark_eV": -2.8, "upper_mark_eV": -0.3}, "Hf 5d": {"electrons_per_atom": 2.9, "centre_eV": -1.02, "lower_mark_eV": -2.2, "upper_mark_eV": -0.3}}, "states_at_the_fermi_level_per_eV_per_atom": 0.51, "mean_states_per_eV_per_atom_in_ranges_from_the_fermi_level": {"−1.5 to 0 eV": 1.07, "−0.3 to 0 eV": 0.77, "0 to 0.3 eV": 0.97, "0 to 1.5 eV": 0.91}, "shares_at_the_fermi_level_percent": {"Y 4d": 56, "Hf 5d": 20, "the rest": 24}, "states_at_the_fermi_level_per_eV_per_atom_of_its_element": {"Y 4d": 0.57, "Hf 5d": 0.42}}, "ground_state": {"method": "r²SCAN", "program": "our DFT code", "energy_above_hull_meV_per_atom": 94, "magnetic_order": "antiferromagnetic"}, "notes_on_the_results": {"notes": ["Within 1.5 eV of the Fermi level the density of states, per eV and atom and averaged over about 0.1 eV, is highest (1.59) at +0.60 eV. It stays above half of that from +0.12 to +0.83 eV. Within 1.5 eV of the Fermi level it is lowest (0.50) at −0.05 eV.", "The remaining notes are on the crystal's structure and ground state.", "DFT often gives a metal weak moments that the real one lacks, so this one's may not be real."]}, "run_times": {"this_property": ["Our DFT code, r²SCAN single point with density of states, 2 runs (8 atoms, 256 k-points, 1,372-point k-mesh for the density of states, spin-polarised): 20 to 21 s each on 16 vCPUs (AMD EPYC)."]}}